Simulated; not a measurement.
{"formula": "YCo2In", "space_group": "Pmma", "property": "shifts of the vibrations at Γ with pressure", "method": {"name": "harmonic modes at Γ, from force constants by displacements in r²SCAN, in cells with 2% less and more volume, with the shape and atoms relaxed, in the same magnetic order", "program": "The DFT code, with our own scripts for the modes and their slopes", "known_error": "In our only test on a metal, Sb, the slope was nearly twice the measured one, while in 14 insulators without moments, half of 62 measured slopes, all under 10 cm⁻¹ per GPa, were met within 0.4."}, "notes": ["A Grüneisen parameter is −d ln ν/d ln V, and a slope is that times the frequency over the bulk modulus, both at zero pressure and 0 K.", "A line whose frequency is imaginary or zero is given no shift.", "In our tests, two codes' Grüneisen parameters differed by up to 0.15 for lines above 170 cm⁻¹, and mostly by up to 0.4 for those from 90 to 150, and none under 90 was compared. For a line near 90 cm⁻¹ that pressure softens fast, they were −5.9 and −4.4.", "A negative frequency is an imaginary one.", "The k-points can move a metal's low modes far: in our tests a denser mesh raised one by half in one metal, and made a large imaginary one real in another.", "Wavevectors q are in the reciprocal axes of the conventional cell.", "The remaining notes are on the crystal's structure and ground state.", "r²SCAN puts the magnetic metals Cr, Fe and Co too low in energy beside many of their compounds, so one that has been made can seem unstable, most of all where that element is among its competing phases.", "r²SCAN can give a metal moments that are too large, or that the real one lacks, and can choose the wrong order."], "caution": "Some of these results are doubtful; see the notes after them.", "structure": {"cell": {"a": 4.982, "b": 4, "c": 7.289}, "sites": [["Y", "2e", 0.25, 0, 0.2917], ["Co", "2b", 0, 0.5, 0], ["Co", "2e", 0.25, 0, 0.9179], ["In", "2f", 0.25, 0.5, 0.6494]], "relaxed_in": "r²SCAN", "starting_structure": "a calculated one from the Materials Project"}, "values": {"highest_mode_slope_cm-1_per_GPa": null, "highest_mode_gruneisen_parameter": null, "least_gruneisen_parameter_of_modes_from_50_cm-1": null, "modes": [{"frequency_cm-1": -76, "symmetry": "B2g", "allowed_in": "Raman", "gruneisen_parameter": null, "slope_cm-1_per_GPa": null, "kinetic_energy_and_motion": "Co 63%, Y 29%"}, {"frequency_cm-1": 88, "symmetry": "B3g", "allowed_in": "Raman", "gruneisen_parameter": null, "slope_cm-1_per_GPa": null, "kinetic_energy_and_motion": "In 53%, Y 45%"}, {"frequency_cm-1": 97, "symmetry": "B2u", "allowed_in": "infrared", "gruneisen_parameter": null, "slope_cm-1_per_GPa": null, "kinetic_energy_and_motion": "Co 63%, Y 20%, In 17%"}, {"frequency_cm-1": 101, "symmetry": "B2g", "allowed_in": "Raman", "gruneisen_parameter": null, "slope_cm-1_per_GPa": null, "kinetic_energy_and_motion": "In 72%, Co 21%"}, {"frequency_cm-1": 102, "symmetry": "B3u", "allowed_in": "infrared", "gruneisen_parameter": null, "slope_cm-1_per_GPa": null, "kinetic_energy_and_motion": "Co 58%, In 40%"}, {"frequency_cm-1": 102, "symmetry": "Ag", "allowed_in": "Raman", "gruneisen_parameter": null, "slope_cm-1_per_GPa": null, "kinetic_energy_and_motion": "In 73%, Y 20%"}, {"frequency_cm-1": 123, "symmetry": "B3g", "allowed_in": "Raman", "gruneisen_parameter": null, "slope_cm-1_per_GPa": null, "kinetic_energy_and_motion": "Y 54%, In 45%"}, {"frequency_cm-1": 135, "symmetry": "B1u", "allowed_in": "infrared", "gruneisen_parameter": null, "slope_cm-1_per_GPa": null, "kinetic_energy_and_motion": "In 55%, Y 36%"}, {"frequency_cm-1": 140, "symmetry": "B2u", "allowed_in": "infrared", "gruneisen_parameter": null, "slope_cm-1_per_GPa": null, "kinetic_energy_and_motion": "Y 52%, In 47%"}, {"frequency_cm-1": 163, "symmetry": "B3u", "allowed_in": "infrared", "gruneisen_parameter": null, "slope_cm-1_per_GPa": null, "kinetic_energy_and_motion": "Co 94%"}, {"frequency_cm-1": 167, "symmetry": "B3u", "allowed_in": "infrared", "gruneisen_parameter": null, "slope_cm-1_per_GPa": null, "kinetic_energy_and_motion": "Y 62%, Co 20%, In 19%"}, {"frequency_cm-1": 171, "symmetry": "Ag", "allowed_in": "Raman", "gruneisen_parameter": null, "slope_cm-1_per_GPa": null, "kinetic_energy_and_motion": "Y 79%, In 21%"}, {"frequency_cm-1": 181, "symmetry": "B1u", "allowed_in": "infrared", "gruneisen_parameter": null, "slope_cm-1_per_GPa": null, "kinetic_energy_and_motion": "Co 70%, Y 22%"}, {"frequency_cm-1": 192, "symmetry": "Ag", "allowed_in": "Raman", "gruneisen_parameter": null, "slope_cm-1_per_GPa": null, "kinetic_energy_and_motion": "Co 92%"}, {"frequency_cm-1": 193, "symmetry": "B2g", "allowed_in": "Raman", "gruneisen_parameter": null, "slope_cm-1_per_GPa": null, "kinetic_energy_and_motion": "Y 65%, In 20%, Co 15%"}, {"frequency_cm-1": 193, "symmetry": "B1u", "allowed_in": "infrared", "gruneisen_parameter": null, "slope_cm-1_per_GPa": null, "kinetic_energy_and_motion": "Co 88%"}, {"frequency_cm-1": 206, "symmetry": "B3u", "allowed_in": "infrared", "gruneisen_parameter": null, "slope_cm-1_per_GPa": null, "kinetic_energy_and_motion": "Co 92%"}, {"frequency_cm-1": 208, "symmetry": "Au", "allowed_in": "neither Raman nor infrared", "gruneisen_parameter": null, "slope_cm-1_per_GPa": null, "kinetic_energy_and_motion": "Co 100%"}, {"frequency_cm-1": 215, "symmetry": "B3g", "allowed_in": "Raman", "gruneisen_parameter": null, "slope_cm-1_per_GPa": null, "kinetic_energy_and_motion": "Co 98%"}, {"frequency_cm-1": 259, "symmetry": "B1u", "allowed_in": "infrared", "gruneisen_parameter": null, "slope_cm-1_per_GPa": null, "kinetic_energy_and_motion": "Co 98%"}, {"frequency_cm-1": 265, "symmetry": "B2u", "allowed_in": "infrared", "gruneisen_parameter": null, "slope_cm-1_per_GPa": null, "kinetic_energy_and_motion": "Co 99%"}], "bulk_modulus_GPa": 96, "percent_change_of_axes_for_1_percent_of_volume": {"a": 0.36, "b": 0.23, "c": 0.41}}, "ground_state": {"method": "r²SCAN", "program": "dft", "energy_above_hull_meV_per_atom": 23, "magnetic_order": "antiferromagnetic", "kind_of_order_is_decided_in_this_method": false}, "notes_on_the_results": {"notes": ["If it's really a metal, free electrons largely hide the infrared lines.", "An imaginary frequency means that in r²SCAN the crystal would distort along that vibration. Moving the atoms along the vibration at 76i cm⁻¹ would lower the space group to P2/m.", "No shift counts as a value, since the structure is unstable as calculated.", "Its harmonic spectrum, by frozen waves, has a mode of 80i cm⁻¹ at q = (0, 1/2, 1/2), so the crystal may distort at 0 K, and all of this is for the undistorted structure. r²SCAN can invent an imaginary mode in a magnetic metal: in our test it gave a stable ferromagnet (hcp Co) a large one, in two programs.", "The remaining notes are on the crystal's structure and ground state.", "The magnetic order is undecided, since the lowest states are too close to rank with confidence."]}, "run_times": {"this_property": ["r²SCAN relaxation in a fixed cell, 6 runs (16 atoms, 330 k-points, spin-polarised): from 32 s (3 steps) to 55 s (4 steps) on 16 vCPUs (AMD EPYC), summing to 4.0 min.", "r²SCAN finite-difference Γ-point phonons with their ground state, 3 runs (16 atoms, 330 k-points, spin-polarised): 44 to 48 min each on 16 vCPUs (AMD EPYC), summing to 2.3 h.", "Together these used 37 vCPU-hours."]}}